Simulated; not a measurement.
{"formula": "K3ErSi3O8(OH)2", "space_group": "Pnma", "property": "point defect", "of": {"defect": "K on Er's site"}, "method": {"name": "HSE06 supercell at one k-point, with the atoms held where r²SCAN left them after a search in PBEsol, and corrected for its size", "program": "VASP 6.6.1, with our DFT code for the band gap and the permittivities, and pydefect 0.10.1 for the correction", "known_error": "This sort of defect wasn't checked systematically, but donors' levels deeper than 0.1 eV were 0.3 eV from measured ones on average, and anion vacancies' 0.5 eV; it binds localised holes less deeply than our study in r²SCAN, by up to 2 eV in the widest gaps."}, "notes": ["Charges from +2 to −2 were calculated, in a supercell of 152 atoms whose images lie 11.7 Å apart. There, at one mean-value k-point, away from Γ, VASP relaxed 20 defect structures with PBEsol, and then, with r²SCAN, the best at each charge that the defect held. A relaxation stops, often at its first step in the second functional, once it is predicted to gain under 4 meV more in the first or 8 meV in the second, and that gain is counted. One that runs out of steps may have up to 50 meV left. The size correction (after Kumagai and Oba) uses a static permittivity of 6.5 to 12.2 by axis.", "Only the nearest neighbours are listed, so longer bonds may be left out.", "The remaining notes are on the crystal's structure and ground state.", "Er is calculated as trivalent, with its 4f electrons held in the core, so their moment and levels are left out. Its PAW file is pslibrary's, regenerated with an added f projector that was set by agreement with VASP.", "The gap in r²SCAN is usually too narrow, but the 4f levels that are left out, above all Pr's and Tb's, can really lie inside a wide gap, and make the real one narrower still."], "caution": "Some of these results are doubtful; see the notes after them.", "values": {"host_band_gap_eV": 6.53, "stable_charges": [0, -1, -2], "further_charges_may_be_stable": true, "transition_levels": [{"charges": "0/-1", "above_valence_band_eV": null, "below_conduction_band_eV": null}, {"charges": "-1/-2", "above_valence_band_eV": 1.83, "below_conduction_band_eV": 4.71}]}, "structure": {"cell": {"a": 13.141, "b": 13.466, "c": 5.846}, "sites": [["K", "4c", 0.1273, 0.25, 0.0815], ["K", "8d", 0.1379, 0.0151, 0.4135], ["Er", "4c", 0.4596, 0.25, 0.9135], ["H", "8d", 0.0713, 0.0619, 0.8859], ["Si", "4c", 0.2474, 0.25, 0.5853], ["Si", "8d", 0.0986, 0.6035, 0.9126], ["O", "4c", 0.1261, 0.25, 0.5756], ["O", "4c", 0.2962, 0.25, 0.8351], ["O", "8d", 0.0313, 0.6307, 0.1354], ["O", "8d", 0.0429, 0.6305, 0.6765], ["O", "8d", 0.1305, 0.0166, 0.9133], ["O", "8d", 0.2128, 0.6532, 0.9336]], "relaxed_in": "r²SCAN", "starting_structure": "a calculated one from the Materials Project"}, "ground_state": {"method": "r²SCAN", "program": "our DFT code", "energy_above_hull_meV_per_atom": 0, "magnetic_order_without_4f_moments": "none"}, "notes_on_the_results": {"notes": ["VASP then ran HSE06 on two of the defect's structures and on the perfect cell, with the atoms held. Those are the states that were stable in r²SCAN or might become so, and the hybrid hasn't tested any other charge. The valence-band top is the perfect cell's highest level, moved by r²SCAN's step from its k-point to the true top, and the gap of 6.5 eV is HSE06's by our DFT code. The 4f electrons of Er are held in the core, so any band edge, level or trapping that they would bring is left out.", "As the Fermi level rises through the gap, the defect's charge goes from 0 to −1, then −2. (0/−1) isn't settled: at a charge of 0, a further hole may well be held like the one before it, but this method can't show by how much. (−1/−2) lies 1.83 eV above the valence-band top and 4.71 eV below the conduction-band bottom. It isn't known whether the defect can turn positive.", "Counting from the valence-band top, the study from r²SCAN's energies, in the same gap, has (0/−1) not settled; (−1/−2) at 2.92 eV. That study's energy at a charge of −1 isn't plain r²SCAN's, whose self-interaction tends to spread a carrier. The trapped hole's energy is taken from its orbital, as calculated in the same structure without that carrier.", "At a charge of −2, it has 6 O at 2.50 to 2.67 Å, where Er had 6 O at 2.19 to 2.29 Å. At a charge of −1, with one unpaired electron and 72% of the atoms' spin on one O, it has 6 O at 2.49 to 2.62 Å, where Er had 6 O at 2.19 to 2.29 Å, and lies 0.3 Å off the site, and one O atom has moved 0.8 Å away from the defect's site.", "With self-interaction taken out, the study in r²SCAN traps a hole 2.92 eV from the valence-band top, at a charge of −1. Methods can differ by half an eV or more on such a carrier, even on one structure.", "HSE06 often makes so wide a gap too narrow, by a few tenths of an eV or, in the widest, by over 2 eV, so levels may lie further from one edge or both than is given, and one just inside the true gap may be missed."]}, "run_times": {"this_property": ["Our DFT code, r²SCAN single point (76 atoms, 8 k-points): 34 s on 4 vCPUs (AMD EPYC).", "Our DFT code, HSE06 single point (76 atoms, 6 k-points): 3.7 min on 32 vCPUs (AMD EPYC).", "Our DFT code, r²SCAN single point with band energies (76 atoms, 45 k-points, bands at 4 k-points): 25 s on 16 vCPUs (AMD EPYC).", "Our DFT code, r²SCAN DFPT Γ-point phonons, permittivity and Born charges with their ground state (76 atoms, 8 k-points): 67 min on 16 vCPUs (AMD EPYC).", "pydefect, finite-size charge corrections, 34 runs: 2 to 15 s each on 4 vCPUs, summing to 2.2 min.", "Its runs, timed or not, include those on the perfect crystal, and the semilocal search for the defect's structures."]}}